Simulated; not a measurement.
{"formula": "YPd2Si2", "space_group": "I4/mmm", "property": "electron–phonon coupling and superconductivity", "method": {"name": "Harmonic phonons and their coupling to the electrons by linear response in r²SCAN, without spin–orbit coupling, and then the isotropic Eliashberg equations, with an assumed μ* of 0.13, the conventional value (arXiv:cond-mat/9604124), which we take at the phonons' root mean square energy", "program": "dft", "known_error": "In our tests on 39 superconductors it gave 0.3 to 5.5 times the measured transition temperature, and typically 1.3 times, on 20 its λ was typically 1.5 times the value inferred from experiment, and a few metals that hardly superconduct, or don't, got transitions of up to 12 K."}, "notes": ["The mesh of phonons stands for a supercell 12 Å wide. The electrons' smearing of 0.4 eV, with which the phonons were calculated, can hide a weak charge-density wave. For the sums over the Fermi surface, the phonons and their coupling were interpolated onto a much denser mesh.", "A transition temperature of zero means that none was found down to 0.1 K.", "Our own script gets the gap at 0 K, which is Δ and not 2Δ, from the isotropic transition by Mitrović's fit, the coherence length from that gap, and the penetration depth from λ and the plasma energy, as means over directions for a crystal without defects."], "caution": "Some of these results are doubtful; see the notes after them.", "structure": {"cell": {"a": 4.137, "c": 9.916}, "sites": [["Y", "2a", 0, 0, 0], ["Pd", "4d", 0, 0.5, 0.25], ["Si", "4e", 0, 0, 0.3828]], "relaxed_in": "r²SCAN", "starting_structure": "a calculated one from the Materials Project"}, "values": {"electron_phonon_coupling_lambda": 0.38, "lambda_by_the_element_that_moves": {"Y": 0.08, "Pd": 0.2, "Si": 0.11}, "three_lowest_branches_share_of_lambda_percent": 37, "most_strongly_coupled_share_of_the_zone_that_gives_half_of_lambda_percent": 44, "superconducting_temperature_K": 0.19, "superconducting_temperature_at_other_mu_star_K": {"0.10": 0.5, "0.16": 0}, "superconducting_temperature_anisotropic_K": 0.23, "superconducting_temperature_by_mcmillans_formula_K": 0.22, "superconducting_temperature_by_allen_and_dynes_formula_K": 0.22, "superconducting_gap_meV": 0.029, "london_penetration_depth_nm": 42, "coherence_length_nm": 3700, "sommerfeld_coefficient_with_phonon_enhancement_mJ_per_K2_per_mol_of_formula_units": 6.7, "states_of_both_spins_at_fermi_level_per_eV_per_atom": 0.41, "plasma_energy_eV": 5.6, "root_mean_square_fermi_speed_1e6_m_per_s": 0.7, "coupling_weighted_logarithmic_mean_phonon_energy_meV": 17, "coupling_weighted_root_mean_square_phonon_energy_meV": 23, "lambda_times_mean_square_phonon_energy_meV2": 200, "phonon_energy_below_which_half_of_lambda_lies_meV": 15, "highest_phonon_energy_meV": 56}, "measured": ["The measured superconducting critical temperature is 0.46 K (quoted by Ichibha et al., arXiv:2504.04297, 2025)."], "ground_state": {"method": "r²SCAN", "program": "dft", "energy_above_hull_meV_per_atom": 0, "magnetic_order": "none"}, "notes_on_the_results": {"notes": ["The anisotropic transition temperature is from equations that let the gap vary over the Fermi surface, and follow the density of states away from the Fermi level. At a quarter of that temperature, the middle 90% of the states at the Fermi level have gaps of 0.024 to 0.046 meV, a spread of 69% of their mean. With a transition under 1 K, that spread is unsure, and isn't among the values.", "With an eighth of the points on the mesh for the Fermi surface, λ comes out within 1%, and the transition within 0.1 K. The full mesh's density of states is within 3% of the converged one. The phonons' own mesh wasn't refined. At q = (0.5, 0, 0.5) in the reciprocal axes of the cell that is given, where a distortion would double the primitive cell, the phonons are merely interpolated, so an instability there could be missed."]}, "run_times": {"this_property": ["r²SCAN single point, 2 runs (5 atoms): 5 s (128 k-points) and 11 s (1,125 k-points) on 4 vCPUs (Intel Xeon).", "r²SCAN relaxation (5 atoms, 512 k-points, 3 steps): 10 s on 4 vCPUs (Intel Xeon).", "r²SCAN DFPT electron–phonon coupling with its ground state, Boltzmann resistivity and Eliashberg equations (5 atoms, 432 k-points, 16-point q-mesh, 16,000-point fine k- and q-mesh): 52 min on 16 vCPUs (Intel Xeon).", "Together these used 14 vCPU-hours."]}}